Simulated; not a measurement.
{"formula": "Ag3Sc3TiSe8", "space_group": "R-3m", "property": "dielectric response", "method": {"name": "r²SCAN perturbation theory, at 0 K", "program": "dft", "known_error": "In our tests against measurements, in r²SCAN, electronic permittivities over 5, in transition metals' compounds, were typically 16% too high (12 crystals), and static ones over 40 were from 6 to 130% too high, the largest worst (8, mostly measured at room temperature)."}, "notes": ["In our tests on crystals that have gaps under 1.5 eV and no Pb or Bi, the electronic permittivity was up to 40% off.", "The indices and the reflectance, at normal incidence, hold well below the gap and above the vibrations, and the polarisability is by Clausius and Mossotti's relation. A single permittivity is a mean over directions, and the single index and the reflectance follow from the mean electronic permittivity. The principal indices are listed lowest first, and the birefringence is their spread.", "Tensors have x along a and y in the plane of a and b, and a Born tensor is that of the atom at its site's listed position, with a row for each direction of the field. An element's sites are numbered in the structure's order.", "The listed frequencies are harmonic, at Γ and transverse, with each degenerate set given once. Stability away from Γ wasn't calculated.", "The remaining notes are on the crystal's structure and ground state.", "r²SCAN puts Cu's and Ag's filled d levels too high, so such a compound's gap is typically 0.6 to 1.1 eV too narrow, and can close."], "caution": "Some of these results are doubtful; see the notes after them.", "structure": {"cell": {"a": 7.702, "c": 20.103}, "sites": [["Ag", "9d", 0.5, 0, 0.5], ["Sc", "9e", 0.5, 0, 0], ["Ti", "3a", 0, 0, 0], ["Se", "6c", 0, 0, 0.2562], ["Se", "18h", 0.1603, 0.8397, 0.074]], "relaxed_in": "r²SCAN", "starting_structure": "a calculated one from the Alexandria database"}, "values": {"static_permittivity": 49.9, "electronic_permittivity": 10.5, "ionic_permittivity": 39.4, "refractive_index": 3.24, "principal_refractive_indices": [2.948, 3.38, 3.38], "birefringence": 0.432, "reflectance_below_the_gap": 0.279, "electronic_polarisability_Å3_per_formula_unit": 62.5, "static_permittivity_tensor": [[67.2, 0, 0], [0, 67.2, 0], [0, 0, 15.3]], "electronic_permittivity_tensor": [[11.4, 0, 0], [0, 11.4, 0], [0, 0, 8.69]], "born_charges_e": [{"site": "Ag", "mean": 1.6, "tensor": [[1.15, 0, 0], [0, 1.64, -0.13], [0, -0.14, 2.02]]}, {"site": "Sc", "mean": 3.91, "tensor": [[5.98, 0, 0], [0, 3.85, 0.83], [0, 0.76, 1.9]]}, {"site": "Ti", "mean": 5.74, "tensor": [[6.91, 0, 0], [0, 6.91, 0], [0, 0, 3.4]]}, {"site": "Se1", "mean": -2.7, "tensor": [[-2.99, 0, 0], [0, -2.99, 0], [0, 0, -2.11]]}, {"site": "Se2", "mean": -2.81, "tensor": [[-3.52, 0.37, 0.06], [0.37, -3.1, -0.04], [-0.07, 0.04, -1.82]]}], "infrared_active_frequencies_cm-1": [23, 31, 40, 42, 52, 75, 85, 98, 116, 125, 133, 176, 176, 197, 264, 274, 274], "permittivity_that_each_adds": [4.76, 0.07, 0.28, 0.01, 0.02, 19.7, 1.67, 0.02, 7.37, 0.0, 0.16, 4.74, 0.01, 0.01, 0.48, 0.01, 0.02], "other_optical_frequencies_cm-1": [11, 98, 121, 124, 127, 128, 130, 171, 173, 183, 183], "highest_polar_longitudinal_frequency_cm-1": 288}, "ground_state": {"method": "r²SCAN", "program": "dft", "energy_above_hull_meV_per_atom": 48, "magnetic_order": "none"}, "notes_on_the_results": {"notes": ["The least direct gap is only 0.61 eV in r²SCAN, whose gaps are usually too narrow, so the electronic permittivity and the figures that grow with it may be too large. In our tests r²SCAN's ε∞ was 7% above measurement in GaAs, but 29% in Cu₂O, whose band edge has d states.", "Of the 39.4 that the ions add to the mean permittivity, 19.7 comes from the vibration at 75 cm⁻¹ (kinetic energy 38% Ti, 27% Sc, 19% Ag and 17% Se), 7.37 from that at 116 cm⁻¹ (60% Se, 14% Ti, 13% Sc and 13% Ag) and 4.76 from that at 23 cm⁻¹ (70% Ag and 16% Se). The polar vibrations' mean frequency, weighted by what each adds and taken over inverse squares, is 53 cm⁻¹.", "The lowest optical vibration's kinetic energy is 93% Ag, and the highest one's 75% Sc and 15% Ti.", "The lowest frequency is too near zero to tell whether the crystal would distort, since for such a vibration a real one under 20 cm⁻¹ can't be told from an imaginary one.", "The structure's symmetry forbids piezoelectricity."]}, "run_times": {"this_property": ["r²SCAN DFPT Γ-point phonons, permittivity and Born charges with their ground state (15 atoms, 5×5×5 k-mesh, 7×7×7 k-mesh for the density and further k-points of its own for the field's response): 4.4 min on 16 vCPUs (Intel Xeon).", "r²SCAN DFPT Γ-point phonons with their ground state (15 atoms, 448 k-points): 5.2 min on 16 vCPUs (Intel Xeon).", "Together these used 2.6 vCPU-hours."]}}